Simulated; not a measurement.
{"formula": "DyWC2", "space_group": "Pnma", "property": "optical response and colour of a metal", "method": {"name": "r²SCAN", "program": "our DFT code", "known_error": "In our tests on 21 metals, its reflectance near 633 nm missed the measured one by 4 percentage points in the median, but by 19 to 28 in copper, TiN and AuAl₂, and in an earlier test by 38 in VN."}, "notes": ["The spectrum is that of independent particles, without local fields or spin–orbit coupling. The free electrons' damping isn't calculated, but taken as 0.1 eV. The transitions between bands are smeared by 0.1 eV, and their lifetimes, which would smooth peaks and dips, are left out.", "A reflectance is a flat surface's at normal incidence, and the colour is that of its mirror reflection in daylight. They and ε are means over polarisations. The film is free-standing and has that mean ε, and the sunlight is AM1.5G. The sphere is far smaller than the wavelength, and a value for a range is a mean over photon energy.", "The 4f electrons of Dy are held in the core, so every transition from or to them is missing.", "The lowest plasmon is taken as the first energy at which ε₁ rises through zero with an ε₂ under 2, or under 5 if that zero is sharp. The strongest peak of energy loss can lie far higher. Over 8 eV ε₁ often grazes zero, so the plasmon can be many eV wide, and another zero could have counted. Its energy hasn't been tested against measurement.", "The remaining notes are on the crystal's structure and ground state.", "Dy is calculated as trivalent, with its 4f electrons held in the core, so their moment and levels are left out. Its PAW file is pslibrary's, regenerated with an added f projector that was set by agreement with VASP.", "The ground state's values with spin–orbit coupling are our DFT code's without it, plus the changes that VASP finds in r²SCAN, since our DFT code can't add it with our PAW files that hold 4f electrons in the core."], "structure": {"cell": {"a": 5.713, "b": 3.372, "c": 10.765}, "sites": [["Dy", "4c", 0.0865, 0.25, 0.1372], ["W", "4c", 0.4027, 0.25, 0.8889], ["C", "4c", 0.1593, 0.25, 0.7528], ["C", "4c", 0.2214, 0.25, 0.483]], "relaxed_in": "r²SCAN", "starting_structure": "a calculated one from the Materials Project"}, "values": {"unscreened_plasma_energy_of_free_electrons_eV": 3.26, "least_unscreened_plasma_energy_over_polarisations_eV": 2.49, "polarisation_of_plasmon_and_onset": "along b", "lowest_plasmon_eV": 17.16, "interband_onset_eV": null, "reflectance_percent": {"450 nm": 44, "550 nm": 47, "633 nm": 49, "650 nm": 49}, "permittivity_at_633_nm": {"ε1": 6.0, "ε2": 19}, "interband_ε2": {"0.5 eV": 53, "0.75 eV": 38, "1 eV": 22, "1.25 eV": 13, "1.5 eV": 12, "2 eV": 18, "3 eV": 14, "5 eV": 9.0}, "colour_CIELAB": {"L*": 74, "a*": 1, "b*": 3, "C*": 3}, "sunlight_absorbed_by_an_opaque_piece_percent": 50, "daylight_through_a_10_nm_film_percent": 27, "width_of_hyperbolic_range_eV": 0.0, "absorption_of_a_small_sphere_in_water_um2_per_um3": {"400 to 700 nm": 14, "700 to 1350 nm": 6.8}, "mean_interband_ε2_from_800_to_2500_nm": 26}, "ground_state": {"method": "r²SCAN", "program": "our DFT code", "energy_above_hull_meV_per_atom": 1, "magnetic_order_without_4f_moments": "none"}, "notes_on_the_results": {"notes": ["The free electrons' plasma energy is 3.26 eV (2.5 along a, 3.8 along b and 3.3 along c). The plasmon is given for light polarised along b, where the crystal conducts best. That polarisation's ε₁ first rises through zero at 1.24 eV, but with an ε₂ of 10 that is too damped to count as a plasmon. The lowest zero that is sharp, or has little loss, is the plasmon at 17.16 eV.", "Up to 8 eV, the mean ε₂ of the transitions between bands has a local peak of 19 at 1.9 eV. For light polarised along b, the ε₂ of the transitions between bands is already over 1 at 0.3 eV, the lowest energy that is looked at, so no onset is given. A clear window, in which it stays under 1 just above the plasmon, is looked for only where the plasmon lies under 5 eV.", "At 633 nm, depending on the polarisation, it reflects 48% along a, 46% along b and 52% along c, a contrast of 6 points.", "Between 0.5 and 5 eV, a small sphere of it in water absorbs with its most prominent peak at 1.25 eV, where its cross-section for each volume is 9.1 μm² per μm³ and ε is 0.21 + 9.9i for the polarisation that absorbs most. By 5 eV that cross-section has risen further, to 42. The sphere's plasmon needs ε₁ near −3.5 and a small ε₂.", "From 2.93 eV to 4.07 eV, ε₁ is negative for one polarisation and positive for another, and that is the widest of several such stretches. But to count as hyperbolic it has to be larger in size than ε₂ in both, and no such range is 0.05 eV wide. Within that stretch it comes nearest at 3.16 eV, where ε is 3.3 + 11i along a, 3.4 + 11i along b and −2.6 + 14i along c."]}, "run_times": {"this_property": ["Our DFT code, r²SCAN single point with independent-particle optics (16 atoms, 288 k-points, 106 empty bands): 35 min on 4 vCPUs (AMD EPYC)."]}}